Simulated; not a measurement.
{"formula": "AgMg2InS4", "space_group": "I-42m", "property": "surface energy and band edges", "of": {"face": "(1 0 1)", "termination": "half a plane of Ag, with S at 0.65 Å beneath it as cut"}, "method": {"name": "r²SCAN on a slab, with HSE06 for the band edges that are marked so", "program": "dft", "known_error": "In our tests on ten faces, ionisation energies were on average 0.4 eV off in HSE06 and 0.8 in r²SCAN, and up to 1.1 and 1.7 too low (MgO), and seven faces' affinities 0.3 and 0.4 eV off on average, and up to 0.9 and 1.2; the surface energy is untested."}, "notes": ["Those differ slightly, which adds to the error of any difference between the runs, and can by itself fail a check.", "The band edges are the crystal's own, and leave out the face's states in the gap.", "The cut leaves half of one plane on each side, and a face that ends in a whole plane can have very different values.", "The cut breaks 5.5 Ag–S (2.57 Å) and 5.5 Mg–S (2.45 Å) bonds per nm², for the two new faces together.", "The slab is bare and stoichiometric. A learned potential (PET-OMat) chose its cut and starting positions, from which r²SCAN relaxed it, with its middle held. A reconstruction may have been missed.", "The remaining notes are on the crystal's structure and ground state.", "r²SCAN puts Cu's and Ag's filled d levels too high, so such a compound's gap is typically 0.6 to 1.1 eV too narrow, and can close."], "caution": "Some of these results are doubtful; see the notes after them.", "values": {"surface_energy_J_per_m2": 0.63, "ionisation_energy_eV": 6.26, "electron_affinity_eV": 4.04, "ionisation_energy_hse06_eV": 6.71, "electron_affinity_hse06_eV": 3.89, "gap_at_face_eV": 1.87, "filled_surface_states_above_valence_top_eV": 0.35, "tensile_surface_stress_averaged_over_directions_N_per_m": -0.2, "outer_atoms_move_out_from_slab_middle_A": {"Ag": -0.92}}, "structure": {"cell": {"a": 5.797, "c": 11.238}, "sites": [["Ag", "2a", 0, 0, 0], ["Mg", "4d", 0, 0.5, 0.25], ["In", "2b", 0, 0, 0.5], ["S", "8i", 0.2429, 0.2429, 0.3698]], "relaxed_in": "r²SCAN", "starting_structure": "a calculated one from the Alexandria database", "slab": {"atoms": 64, "thickness_A": 20.6, "surface_cell": {"a": 5.8, "b": 12.65, "gamma": 90.0}}}, "ground_state": {"method": "r²SCAN", "program": "dft", "energy_above_hull_meV_per_atom": 15, "magnetic_order": "none"}, "notes_on_the_results": {"notes": ["Relaxing moves Ag atoms by up to 1.0 Å, so the values are of a face that has rearranged, and may no longer end as it was cut."]}, "run_times": {"this_property": ["The learned potential PET-OMat, first guess at the structure, which DFT may not use (8 atoms): 7 s on 4 vCPUs (AMD EPYC).", "The learned potential PET-OMat, screening and relaxations of candidate slabs, 3 runs (at most 128 atoms): from 48 s (1 face) to 4.1 min (13 faces) on 16 vCPUs, summing to 6.2 min.", "r²SCAN single point, 8 runs: from 15 s (40 atoms, 9 k-points, cell with vacuum) to 66 s (64 atoms, 49 k-points, cell with vacuum) on 16 vCPUs (AMD EPYC), summing to 4.8 min.", "r²SCAN single point, 12 runs: from 7 s (8 atoms, 54 k-points) to 64 s (8 atoms, 1,200 k-points) on 4 vCPUs (AMD EPYC), summing to 5.4 min.", "r²SCAN relaxation in a fixed cell, 6 runs (cell with vacuum): from 11 s (24 atoms, 9 k-points, 4 steps) to 52 s (64 atoms, 6 k-points, 5 steps) on 16 vCPUs (AMD EPYC), summing to 2.7 min.", "r²SCAN single point with band energies, 3 runs (cell with vacuum): from 34 s (32 atoms, 16 k-points, bands at 28 k-points) to 87 s (64 atoms, 8 k-points, bands at 18 k-points) on 16 vCPUs (AMD EPYC), summing to 2.7 min.", "r²SCAN single point with band energies (8 atoms, 75 k-points, bands at 1 k-point): 5 s on 4 vCPUs (AMD EPYC).", "HSE06 single point (8 atoms, 75 k-points): 21 s on 16 vCPUs (Intel Xeon).", "HSE06 single point, 4 runs (cell with vacuum): from 2.2 min (24 atoms, 4 k-points) to 35 min (48 atoms, 3 k-points) on 16 vCPUs (AMD EPYC), summing to 56 min.", "r²SCAN relaxation in a fixed cell, 2 runs (4 k-points, cell with vacuum, 7 steps): 2.6 min (48 atoms) and 4.0 min (64 atoms) on 16 vCPUs (AMD EPYC).", "r²SCAN single point, 2 runs (9 k-points, cell with vacuum): 51 s (64 atoms) and 61 s (48 atoms) on 16 vCPUs (AMD EPYC).", "r²SCAN single point (48 atoms, 4 k-points, cell with vacuum): 58 s on 4 vCPUs (AMD EPYC).", "r²SCAN single point with band energies (64 atoms, 9 k-points, bands at 16 k-points, cell with vacuum): 4.5 min on 16 vCPUs (AMD EPYC).", "Together these used 23 vCPU-hours.", "These runs were for 5 cuts of its faces together."]}}